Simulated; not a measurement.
{"material": "amorphous La₀.₇Hf₀.₃O₁.₄₁N₀.₁₆ on 4H-SiC", "family": "amorphous insulators on GaN and silicon carbide", "design": {"channel": "4H-SiC", "host": "La", "guest": "Hf", "share": 0.3, "nitrogen": 0.1}, "what": "one cell of amorphous La₀.₇Hf₀.₃O₁.₄₁N₀.₁₆", "formula": "Hf11La26N6O52", "method": "Quenched from the melt with the learned potential PET-MAD, which also gave the vibrations, and relaxed with its cell in r²SCAN (our DFT code). The gap with vibrations is from one snapshot, so its difference from the gap at rest is noisy. A gap is at Γ. It passes over one filled level for every 20 anions, and up to as many empty ones that are spread over fewer than ten atoms. The optical permittivity is from r²SCAN in VASP.", "check_against_measurements": {"summary": "Barriers for holes were compared with 18 photoemission values from three groups, mostly of simple oxides on GaN. A change of insulator within one group's values was 0.63 eV off, against 1.03 eV for predicting no change, but among the metal oxides alone it was hardly better than predicting no change. Barriers for electrons failed the same check (1.6 eV off, no better than no change), and oxynitrides, the interface's own dipole and the other properties are unchecked.", "properties": {"barrier for holes": {"bar": "missed, with an error in a change of 0.63 eV, where 0.5 was allowed and predicting no change gives 1.03", "least_change_taken_as_resolved": "0.65 eV"}}, "failed": {"barrier for electrons": "an error in a change of 1.63 eV, against a bar of 0.50 and 1.60 for predicting no change"}}, "known_limit": "Against 12 measured cases on GaN and SiC, ten of this method's conduction edges were within about 0.8 eV, as often high as low. MgO's was about 3 eV too low, and that of an oxide of Al and Ti 1.5 eV too high. So a change in the barrier for electrons between insulators was no better than predicting none.", "caveats": ["By our own rule, a cell is partly crystallised if its cations' strongest Bragg peak is over half a perfect crystal's. Glassy ones have 0.15 to 0.4 of it, and some lie between.", "The hybrid's gaps of these glasses can miss those of real films by about 2 eV either way. Silica's is 9.9 eV against a measured 8.9 (Afanas'ev and Stesmans, 2000), and MgO's barriers on GaN are 2.3 eV for holes and 0.1 for electrons, against a measured 1.2 and 2.8 (Supardan and colleagues, 2019)."], "quench_ps": 13.8, "partly_crystallised": false, "density_g_cm3": 6.714, "optical_permittivity_zz": 4.385, "gap_ev": {"r2scan": 2.98, "hse06": 3.816, "dielectric_dependent_pbe0": 4.383, "dielectric_dependent_pbe0_with_vibrations": 4.307}, "cations": {"Hf": {"anions_around": 5.364, "median_bond_angstrom": 2.073}, "La": {"anions_around": 6.385, "median_bond_angstrom": 2.465}}, "largest_force_left_ev_angstrom": 0.043, "structure_from_learned_potential": {"lattice_angstrom": [[11.659, 0.0, 0.0], [0.0, 11.659, 0.0], [0.0, 0.0, 11.659]], "sites_fractional": [["N", 0.1424, 0.5079, 0.0532], ["La", 0.9326, 0.1771, 0.9932], ["La", 0.8793, 0.2966, 0.44], ["O", 0.2084, 0.3997, 0.3637], ["La", 0.9143, 0.984, 0.3101], ["La", 0.3638, 0.806, 0.6213], ["N", 0.895, 0.3958, 0.964], ["N", 0.8102, 0.8531, 0.1008], ["O", 0.2636, 0.0758, 0.2337], ["O", 0.9043, 0.4952, 0.4603], ["Hf", 0.6726, 0.3197, 0.6866], ["O", 0.0164, 0.7214, 0.5228], ["La", 0.1836, 0.886, 0.1392], ["O", 0.6143, 0.8917, 0.8578], ["La", 0.5152, 0.4538, 0.4136], ["Hf", 0.9908, 0.4377, 0.0994], ["Hf", 0.6917, 0.7666, 0.7765], ["O", 0.0076, 0.0081, 0.0988], ["La", 0.7457, 0.331, 0.1849], ["N", 0.2187, 0.9151, 0.4906], ["La", 0.8993, 0.6649, 0.3322], ["Hf", 0.3689, 0.2651, 0.6056], ["O", 0.7389, 0.173, 0.0634], ["O", 0.608, 0.4001, 0.0742], ["O", 0.5141, 0.2222, 0.686], ["O", 0.8735, 0.5537, 0.1643], ["O", 0.7607, 0.1287, 0.3105], ["O", 0.0855, 0.8066, 0.9771], ["La", 0.1481, 0.2419, 0.2677], ["O", 0.7585, 0.9139, 0.6704], ["Hf", 0.12, 0.048, 0.5312], ["O", 0.5603, 0.7403, 0.6586], ["N", 0.5654, 0.0243, 0.4981], ["O", 0.7975, 0.6856, 0.645], ["O", 0.9522, 0.9797, 0.525], ["O", 0.4496, 0.9248, 0.179], ["O", 0.0896, 0.4944, 0.7641], ["O", 0.0905, 0.0185, 0.6972], ["La", 0.3876, 0.009, 0.3944], ["La", 0.8806, 0.1034, 0.6976], ["Hf", 0.9507, 0.4009, 0.798], ["Hf", 0.1525, 0.7686, 0.4169], ["O", 0.2851, 0.2399, 0.7603], ["O", 0.9482, 0.3291, 0.2407], ["O", 0.2974, 0.992, 0.0034], ["La", 0.238, 0.0609, 0.8217], ["O", 0.4404, 0.5392, 0.2436], ["La", 0.2284, 0.3456, 0.9308], ["La", 0.1451, 0.5063, 0.5274], ["O", 0.0034, 0.2396, 0.8033], ["O", 0.6143, 0.4651, 0.5935], ["O", 0.2622, 0.1541, 0.524], ["O", 0.7321, 0.2019, 0.5532], ["O", 0.4742, 0.2648, 0.4566], ["O", 0.519, 0.1303, 0.2544], ["La", 0.4841, 0.5435, 0.0382], ["Hf", 0.7717, 0.5418, 0.5615], ["O", 0.5294, 0.0577, 0.0063], ["O", 0.5778, 0.7165, 0.0912], ["O", 0.682, 0.3476, 0.3711], ["Hf", 0.9314, 0.8876, 0.9836], ["O", 0.3541, 0.4334, 0.5901], ["O", 0.0937, 0.2732, 0.0699], ["O", 0.3734, 0.2452, 0.0359], ["La", 0.7607, 0.6688, 0.0348], ["Hf", 0.6183, 0.1656, 0.4129], ["La", 0.4654, 0.7449, 0.254], ["O", 0.6923, 0.6168, 0.4259], ["O", 0.7194, 0.1847, 0.7938], ["O", 0.2535, 0.6635, 0.5259], ["O", 0.6177, 0.6424, 0.8723], ["O", 0.3543, 0.4925, 0.8944], ["La", 0.6597, 0.8275, 0.4936], ["O", 0.5916, 0.4002, 0.8171], ["La", 0.6655, 0.9983, 0.1417], ["O", 0.2651, 0.7583, 0.2813], ["La", 0.4469, 0.8462, 0.9501], ["O", 0.0355, 0.1588, 0.4137], ["O", 0.3508, 0.7179, 0.8005], ["O", 0.7954, 0.8414, 0.3567], ["O", 0.9086, 0.0142, 0.8706], ["La", 0.4782, 0.5486, 0.7394], ["La", 0.2354, 0.5566, 0.2264], ["La", 0.5798, 0.2475, 0.9454], ["La", 0.5821, 0.0343, 0.707], ["O", 0.0953, 0.6047, 0.3503], ["Hf", 0.3971, 0.0934, 0.1179], ["O", 0.3272, 0.705, 0.0561], ["O", 0.4648, 0.8169, 0.4368], ["O", 0.0433, 0.8349, 0.2949], ["O", 0.3897, 0.9669, 0.753], ["La", 0.1946, 0.6435, 0.908], ["O", 0.8498, 0.767, 0.8681], ["La", 0.9499, 0.8267, 0.6617], ["N", 0.8334, 0.397, 0.6669]]}, "structure_after_r2scan": {"lattice_angstrom": [[11.398, 0.233, -0.152], [0.233, 11.904, 0.238], [-0.152, 0.238, 11.844]], "sites_fractional": [["N", 0.1467, 0.5006, 0.0587], ["La", 0.9402, 0.17, 0.996], ["La", 0.877, 0.3025, 0.438], ["O", 0.1965, 0.4115, 0.3576], ["La", 0.9078, 0.9831, 0.3795], ["La", 0.358, 0.8089, 0.6303], ["N", 0.8818, 0.4146, 0.9717], ["N", 0.8047, 0.8338, 0.0815], ["O", 0.265, 0.0781, 0.2235], ["O", 0.9222, 0.4967, 0.471], ["Hf", 0.6729, 0.3123, 0.6801], ["O", 0.965, 0.7887, 0.4864], ["La", 0.1735, 0.8937, 0.1344], ["O", 0.6123, 0.8728, 0.8384], ["La", 0.5138, 0.4519, 0.4137], ["Hf", 0.9904, 0.434, 0.1035], ["Hf", 0.6883, 0.7438, 0.7681], ["O", 0.0014, 0.9996, 0.0684], ["La", 0.737, 0.3074, 0.1809], ["N", 0.2135, 0.9241, 0.4974], ["La", 0.8842, 0.6824, 0.3221], ["Hf", 0.3699, 0.271, 0.5976], ["O", 0.7484, 0.1597, 0.0626], ["O", 0.586, 0.3716, 0.0691], ["O", 0.5133, 0.2131, 0.6851], ["O", 0.8958, 0.5654, 0.169], ["O", 0.7682, 0.1318, 0.3173], ["O", 0.0774, 0.7931, 0.9867], ["La", 0.1523, 0.2443, 0.2777], ["O", 0.7489, 0.8781, 0.6527], ["Hf", 0.136, 0.0643, 0.5458], ["O", 0.5572, 0.7141, 0.6515], ["N", 0.5699, 0.0194, 0.4907], ["O", 0.8139, 0.6561, 0.6613], ["O", 0.9586, 0.0063, 0.5706], ["O", 0.4624, 0.9213, 0.1918], ["O", 0.0827, 0.5032, 0.786], ["O", 0.127, 0.0652, 0.7111], ["La", 0.3869, 1.0, 0.3872], ["La", 0.9126, 0.1371, 0.7086], ["Hf", 0.9414, 0.4165, 0.8094], ["Hf", 0.1409, 0.7866, 0.4181], ["O", 0.281, 0.2672, 0.7426], ["O", 0.9422, 0.3291, 0.2437], ["O", 0.3073, 0.9784, 0.0048], ["La", 0.2851, 0.0843, 0.8278], ["O", 0.4283, 0.5388, 0.2472], ["La", 0.2171, 0.3498, 0.9227], ["La", 0.1412, 0.5106, 0.5219], ["O", 0.0187, 0.265, 0.8304], ["O", 0.621, 0.4629, 0.5883], ["O", 0.2719, 0.1635, 0.5082], ["O", 0.7315, 0.1992, 0.5525], ["O", 0.4814, 0.2692, 0.4558], ["O", 0.5188, 0.1317, 0.2527], ["La", 0.4765, 0.5336, 0.0454], ["Hf", 0.7816, 0.5351, 0.5632], ["O", 0.5414, 0.0403, 0.01], ["O", 0.5783, 0.6937, 0.0959], ["O", 0.6847, 0.3496, 0.3631], ["Hf", 0.9239, 0.8789, 0.9694], ["O", 0.3606, 0.4394, 0.5732], ["O", 0.0904, 0.2722, 0.0797], ["O", 0.3664, 0.2118, 0.9971], ["La", 0.7671, 0.6547, 0.0272], ["Hf", 0.6169, 0.1615, 0.4095], ["La", 0.4635, 0.739, 0.253], ["O", 0.7071, 0.6237, 0.4251], ["O", 0.7287, 0.1833, 0.7938], ["O", 0.2087, 0.685, 0.5588], ["O", 0.6143, 0.6295, 0.8721], ["O", 0.351, 0.4929, 0.8938], ["La", 0.6505, 0.8161, 0.4871], ["O", 0.5898, 0.3876, 0.8066], ["La", 0.6866, 0.9797, 0.1553], ["O", 0.2587, 0.7702, 0.2913], ["La", 0.458, 0.8343, 0.9517], ["O", 0.0359, 0.1616, 0.4227], ["O", 0.3479, 0.7289, 0.8126], ["O", 0.7585, 0.8634, 0.3284], ["O", 0.9092, 0.0016, 0.8446], ["La", 0.4759, 0.5392, 0.7395], ["La", 0.2193, 0.5732, 0.2259], ["La", 0.5814, 0.2312, 0.9362], ["La", 0.6052, 0.0278, 0.6971], ["O", 0.088, 0.6301, 0.3648], ["Hf", 0.4049, 0.0812, 0.1135], ["O", 0.323, 0.7008, 0.0684], ["O", 0.4545, 0.8113, 0.4389], ["O", 0.04, 0.8694, 0.2901], ["O", 0.4063, 0.9721, 0.7357], ["La", 0.1908, 0.6441, 0.9127], ["O", 0.8522, 0.757, 0.8587], ["La", 0.9435, 0.8255, 0.6702], ["N", 0.8405, 0.3812, 0.6666]]}, "run_times": ["r²SCAN and HSE06 on the channel's crystal in our DFT code (8 atoms): 8 s on 16 vCPUs (Intel Xeon).", "melt, quench and vibrations of the glass with PET-MAD, 6 runs (95 atoms): 1,809 to 1,897 s each on 4 vCPUs (AMD EPYC).", "r²SCAN relaxation of the glass in our DFT code, 6 runs (95 atoms): 233 to 1,600 s each on 16 vCPUs (AMD EPYC, Intel Xeon).", "levels of the glass in our DFT code, once with HSE06 and twice with dielectric-dependent PBE0, 6 runs (95 atoms): 340 to 609 s each on 16 vCPUs (AMD EPYC, Intel Xeon).", "melt and quench of the insulator on the channel with PET-MAD, 10 runs (267 atoms): 984 to 2,404 s each on 16 vCPUs (AMD EPYC).", "r²SCAN relaxation of the stack in our DFT code, 10 runs (363 atoms): 242 to 751 s each on 16 vCPUs (AMD EPYC, Intel Xeon)."]}